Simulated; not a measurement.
{"film": "hydrogenated amorphous carbon (a-C:H) with 36% H", "gas": "HCl", "method": "Plane-wave PAW DFT in VASP 6.6.1, at Γ, in fixed periodic cells with one neutral molecule or atom of the gas. The learned potential PET-MAD-S 1.6, with D3, proposed the sites and paths, and chose the optimiser's steps. Any structure here was then relaxed on r²SCAN+rVV10's own forces, with a cutoff of 400 eV and VASP's standard PAW datasets for most non-metals. Those settings also gave the vibrations, and leave multiple bonds such as N₂'s about 1% too long. Energies are single points at those structures, with more accurate datasets and a cutoff of 600 eV, in r²SCAN+rVV10, rev-vdW-DF2, PBE0-D3(BJ) and r²SCAN. The last lacks long-range dispersion, and any of them may prefer another site or path than the first's. Spin is assumed to be absent. Energies have no zero-point or thermal term, unless they say so.", "cells": "The film is modelled by 5 periodic cells, with no surface, which were chosen from 12 for a low energy and a wide gap. Each was built from chosen groups, with no dangling bond, by Wooten, Winer and Weaire's bond switching on our own rough springs, at a chosen 1.75 g/cm³, so its chemistry is assumed, and a deposited film has more defects. The learned potential PET-MAD-S 1.6 then relaxed each, with or without a brief anneal, and kept whichever of 20 or more local disturbances lowered it, and r²SCAN+rVV10 relaxed it to zero stress. This case tried 5 of them, with their atoms relaxed again in VASP.", "check_against_measurements": "This case has no verdict of its own. r²SCAN+rVV10's medians, with zero-point energy, were compared with measurements by marks that were set beforehand. For He, Ne, H₂, O₂, Ar and N₂ in plain, melt-quenched amorphous SiO₂ they're 0.07 eV from silica glass's heats of solution on average, and five bind too strongly. That passes the mark of 0.1 eV, but is 64% of their mean size, so it shows little more than that they're small. SiO₂ of ordinary density that was built by bond switching does the same.", "known_errors": "These are in r²SCAN+rVV10, with percentages of the values' mean size. A case's cells scatter by 0.12 eV (33%) on average, as a standard deviation, so a median of five is itself rough. In cells of 22 films, nearly all of light elements, eight k-points, relaxing at the final settings, or single points in a second code (our DFT code) each moved the value by at most 0.006 eV (under 2%) on average, as did eight copies of the cell with one molecule, in the learned potential. A harder search from another seed found a site more than 0.05 eV lower in 1 of 30 cells, by 0.38 eV (57% of that one).", "film_alone": {"atoms_in_a_cell": {"C": 96, "H": 54}, "density_g_per_cm3": 1.79, "median_gap_at_Γ_eV": {"r²SCAN+rVV10": 2.04, "rev-vdW-DF2": 1.89, "PBE0-D3(BJ)": 3.52, "r²SCAN": 2.05}}, "definitions": "A cell's energy of solution is that of moving one molecule or atom from the vacuum to the lowest site found in that cell, and is negative where it binds. The gas has to stay whole, with no new covalent bond, though it may bind to a metal's ion, and H₂O, NH₃, HF and H₂ to any cation. The potential relaxed it from dozens of starts in each cell, and r²SCAN+rVV10 from the lowest few of those. A real film also has rare sites that cells so small lack, which could hold the first of a gas more tightly. The gas's vibrations are harmonic, with the film held. One whose force constant is negative or under 0.05 eV/Å² is listed as soft, and is raised to that wherever it's used. The film's strain energy is that of its atoms as they stand, with the gas taken away, minus the relaxed film's. Two of the film's atoms count as bonded up to 0.33 Å beyond their covalent radii's sum, but not a metal to a metal, Si or Ge, nor two cations that only share an edge. A bond is listed as broken or made only if their distance also changes by more than 0.5 Å.", "cells_with_a_value": 5, "doubts": ["Some of these results are doubtful; see the notes after them."], "free_gas_in_r²SCAN+rVV10": {"bonds_Å": [1.277], "wavenumbers_per_cm": [2950]}, "median_energy_of_solution_eV": {"r²SCAN+rVV10": -0.49, "rev-vdW-DF2": -0.46, "PBE0-D3(BJ)": -0.44, "r²SCAN": -0.19}, "methods_with_dispersion_agree": {"on_the_sign": true, "spread_eV": 0.05, "as_a_percent_of_r²SCAN+rVV10's": 10}, "r²SCAN+rVV10's_median_with_the_gas's_zero-point_energy_eV": -0.45, "by_cell": {"cell 1": {"energy_above_the_free_gas_eV": {"r²SCAN+rVV10": -0.33, "rev-vdW-DF2": -0.25, "PBE0-D3(BJ)": -0.29, "r²SCAN": 0.0}, "r²SCAN+rVV10": {"zero-point_energy_above_the_free_gas's_eV": 0.05, "gas's_wavenumbers_per_cm": [70, 130, 170, 430, 600, 2400], "gas's_bonds_Å": [1.317], "nearest_contacts_Å": "H···H 2.25, H···C 2.26, H···C 2.33, H···H 2.43, Cl···H 2.56, Cl···H 2.57", "gas's_Bader_charge": -0.05, "from_its_centre_to_the_untouched_film's_nearest_atom_Å": 2.35, "film's_largest_move_Å": "H 0.23", "film's_strain_energy_eV": 0.05, "film's_bonds_changed": "none", "gas's_atoms_from_its_centre_Å": "Cl 0.03 0.00 -0.02; H -1.04 0.04 0.75", "film's_atoms_within_4_Å_of_that_centre": "H -1.59 1.43 -1.40; H 0.50 -0.36 -2.51; H 1.95 -1.25 1.18; H -2.08 -1.20 -1.34; H -0.19 -2.64 0.77; H -0.76 -1.52 2.34; H -0.11 1.40 -2.58; H 2.01 0.41 -2.11; H -1.05 -0.82 -2.66; H -1.79 2.35 0.56; C 0.50 0.43 3.08; H 0.20 2.35 2.14; C 1.54 -0.31 -2.81; C -0.13 1.59 2.84; C -2.64 1.18 -1.50; C 2.45 -0.85 2.05; C -2.08 -1.05 -2.42; H 2.15 2.40 1.22; C 1.85 -0.03 2.91; C -2.76 1.11 1.90; C -2.96 -0.22 1.91; H 2.73 -2.28 -0.23; C -2.84 2.12 0.79; C -0.01 -3.63 0.32; C 0.22 -3.18 -2.06; C -3.43 1.58 -0.49; C -0.57 -3.64 -1.07; C 2.18 -1.65 -2.70; C -1.16 -1.44 3.36; C 1.70 -2.96 -1.98; H 3.28 2.23 -0.12; C -2.97 0.25 -2.66"}}, "cell 2": {"energy_above_the_free_gas_eV": {"r²SCAN+rVV10": -0.63, "rev-vdW-DF2": -0.59, "PBE0-D3(BJ)": -0.57, "r²SCAN": -0.31}, "r²SCAN+rVV10": {"zero-point_energy_above_the_free_gas's_eV": 0.04, "gas's_wavenumbers_per_cm": [40, 90, 130, 440, 590, 2300], "gas's_bonds_Å": [1.326], "nearest_contacts_Å": "H···C 1.99, H···H 2.20, H···C 2.35, H···H 2.36, H···H 2.52, H···C 2.62", "gas's_Bader_charge": -0.07, "from_its_centre_to_the_untouched_film's_nearest_atom_Å": 2.66, "film's_largest_move_Å": "H 0.05", "film's_strain_energy_eV": 0.01, "film's_bonds_changed": "none", "gas's_atoms_from_its_centre_Å": "Cl 0.00 0.02 -0.03; H -0.10 -0.88 0.94", "film's_atoms_within_4_Å_of_that_centre": "H -1.24 2.37 -0.24; H 1.90 -2.04 0.44; H 2.57 0.70 -1.01; H 0.29 -2.84 0.02; H 0.09 1.77 -2.25; H 1.44 2.63 -0.43; H -2.94 0.16 -0.91; C 0.79 -2.03 2.30; H -0.75 0.05 3.19; H 2.40 0.00 2.35; C 1.97 -2.39 1.47; C -3.39 -0.26 1.16; C -2.83 -1.46 1.73; C -0.39 -2.67 2.42; C -2.61 -2.40 0.78; C -3.58 -0.55 -0.34; H 1.26 0.97 3.27; H 1.52 -1.15 -3.10; H -2.18 1.11 -2.74; C -3.08 -1.97 -0.47; C -1.34 3.39 -0.67; H -0.25 3.30 1.71; H 3.05 1.39 1.66; C 0.99 -1.15 3.48; C 1.87 0.07 3.31; H -1.13 -3.38 -1.43; C 3.43 0.52 -1.65; C 0.02 2.78 -2.68; H 2.84 -1.85 1.88; C 0.07 -3.88 0.26; C 1.25 3.69 -0.62; C -0.43 -0.77 3.86"}}, "cell 3": {"energy_above_the_free_gas_eV": {"r²SCAN+rVV10": -0.49, "rev-vdW-DF2": -0.46, "PBE0-D3(BJ)": -0.44, "r²SCAN": -0.19}, "r²SCAN+rVV10": {"zero-point_energy_above_the_free_gas's_eV": 0.04, "gas's_wavenumbers_per_cm": [50, 60, 80, 260, 340, 2770], "gas's_bonds_Å": [1.291], "nearest_contacts_Å": "H···H 2.26, H···H 2.38, H···H 2.39, H···H 2.43, H···C 2.52, H···H 2.70", "gas's_Bader_charge": -0.01, "from_its_centre_to_the_untouched_film's_nearest_atom_Å": 2.72, "film's_largest_move_Å": "H 0.20", "film's_strain_energy_eV": 0.02, "film's_bonds_changed": "none", "gas's_atoms_from_its_centre_Å": "Cl -0.01 0.02 -0.02; H 0.29 -0.87 0.86", "film's_atoms_within_4_Å_of_that_centre": "H 0.84 2.46 1.06; H 1.39 -2.49 -0.49; H -0.21 0.51 -2.92; H -1.81 1.48 -1.88; H -1.27 -2.49 1.08; H 2.66 -0.86 1.12; H -1.75 -1.19 2.14; H -2.11 2.45 -0.07; H -0.81 -0.28 3.26; C -1.82 -2.27 2.00; C 1.75 -2.78 1.61; C 1.61 -3.29 0.23; C 2.72 -1.70 1.82; H 0.45 -1.38 -3.45; H -2.57 0.78 2.61; H 2.47 0.01 -2.85; H 2.89 2.34 -0.67; H -2.95 -2.05 -1.21; C 0.00 1.39 -3.53; C 1.56 3.14 1.51; H 1.64 2.28 -2.62; H 2.75 0.55 2.71; H 3.22 1.81 1.25; H -3.01 2.05 1.40"}}, "cell 4": {"energy_above_the_free_gas_eV": {"r²SCAN+rVV10": 0.15, "rev-vdW-DF2": 0.24, "PBE0-D3(BJ)": 0.17, "r²SCAN": 0.48}, "r²SCAN+rVV10": {"zero-point_energy_above_the_free_gas's_eV": 0.06, "gas's_wavenumbers_per_cm": [90, 140, 210, 350, 490, 2650], "gas's_bonds_Å": [1.299], "nearest_contacts_Å": "H···H 2.07, H···H 2.07, H···C 2.36, Cl···H 2.43, Cl···H 2.49, H···H 2.50", "gas's_Bader_charge": -0.02, "from_its_centre_to_the_untouched_film's_nearest_atom_Å": 2.36, "film's_largest_move_Å": "H 0.23", "film's_strain_energy_eV": 0.12, "film's_bonds_changed": "none", "gas's_atoms_from_its_centre_Å": "Cl 0.02 0.01 -0.03; H -0.83 -0.23 0.92", "film's_atoms_within_4_Å_of_that_centre": "H 0.85 2.06 0.97; H 2.16 -1.18 0.45; H -2.20 0.34 -1.26; H 1.63 -0.01 -1.98; H -1.55 -1.68 -1.16; H -1.29 2.24 -0.02; H -0.47 1.42 2.12; H 0.97 -2.11 1.32; H -2.69 -0.60 0.10; H 0.99 -2.25 -1.27; H 0.63 1.36 -2.45; C 1.86 -2.21 0.69; C -3.05 0.18 -0.60; C -2.16 2.17 0.61; C 1.64 0.96 -2.51; H 0.18 -0.07 3.20; C 1.50 -2.94 -0.59; C -3.19 1.36 0.31; C 1.33 3.04 1.15; H 2.96 1.85 0.59; C -1.62 -1.13 2.96; H -1.33 -2.11 2.61; C -0.97 2.08 2.83; C -2.20 -2.42 -1.63; H -0.03 3.72 -0.40; C 2.69 1.83 -1.90; H 1.08 -1.21 -3.46; C -0.72 -0.27 3.80; C -2.79 -0.54 2.67; C 2.68 2.91 0.42"}}, "cell 5": {"energy_above_the_free_gas_eV": {"r²SCAN+rVV10": -0.62, "rev-vdW-DF2": -0.61, "PBE0-D3(BJ)": -0.57, "r²SCAN": -0.31}, "r²SCAN+rVV10": {"zero-point_energy_above_the_free_gas's_eV": 0.04, "gas's_wavenumbers_per_cm": [50, 70, 90, 400, 430, 2530], "gas's_bonds_Å": [1.309], "nearest_contacts_Å": "H···C 2.22, H···C 2.49, H···H 2.54, H···H 2.56, H···H 2.65, H···C 2.84", "gas's_Bader_charge": -0.04, "from_its_centre_to_the_untouched_film's_nearest_atom_Å": 2.78, "film's_largest_move_Å": "H 0.03", "film's_strain_energy_eV": 0.01, "film's_bonds_changed": "none", "gas's_atoms_from_its_centre_Å": "Cl -0.02 0.01 -0.02; H 0.84 -0.51 0.81", "film's_atoms_within_4_Å_of_that_centre": "H -0.86 -2.34 1.26; H 2.33 0.47 -1.60; H -0.98 -0.33 2.73; H 1.53 2.34 0.92; H 0.58 1.01 -2.88; H -0.95 -0.23 -3.01; H 0.76 0.85 2.98; H 0.10 -3.25 -0.54; C 2.16 -0.71 2.58; H -2.14 1.92 -1.91; H -3.04 2.03 0.11; C 1.45 -1.88 2.80; C -0.50 -3.02 2.04; C 1.81 0.66 3.21; H -2.03 2.20 2.27; H -0.83 1.42 3.39; C 2.69 1.08 -2.43; C 2.21 -3.10 -0.18; C 2.53 2.52 1.36; C 1.44 1.64 -3.14; C -0.99 -1.00 3.60; H -2.26 -3.16 0.09; H 3.25 2.04 0.67; C 0.90 -3.80 -0.02; C 0.00 -2.17 3.27; H 2.58 -2.80 -1.14; H -1.89 -2.94 -1.92"}}}, "notes_on_the_results": {"doubts": ["The gas broke up or bonded to the film in 62 of the learned potential's 992 relaxations to a site, and in r²SCAN+rVV10's runs at 1 of 11 sites. Those runs are left out. Many starts force it into tight places, so that share isn't a likelihood. Such a reaction could hold it more tightly, or carry it through in another form."]}, "run_times": ["r²SCAN+rVV10 relaxation and vibrations of the free gas, in VASP (2 atoms): 303 s on 16 vCPUs (Intel Xeon).", "single points in r²SCAN+rVV10, then rev-vdW-DF2, then r²SCAN, then PBE0-D3(BJ), in VASP, 16 runs (2 to 152 atoms): 176 to 1,266 s each on 16 vCPUs (AMD EPYC, Intel Xeon).", "r²SCAN+rVV10 relaxation of the film alone, in VASP, 9 runs (150 atoms): 154 to 432 s each on 16 vCPUs (AMD EPYC, Intel Xeon).", "the search for sites and paths with the learned potential PET-MAD-S 1.6, 5 runs (152 atoms): 4,159 to 10,521 s each on 16 vCPUs (AMD EPYC, Intel Xeon).", "r²SCAN+rVV10 relaxation of the gas at a site, in VASP, 11 runs (152 atoms): 117 to 449 s each on 16 vCPUs (AMD EPYC, Intel Xeon).", "r²SCAN+rVV10 search for the saddle at a top, in VASP, 20 runs (152 atoms): 263 to 1,959 s each on 16 vCPUs (AMD EPYC, Intel Xeon).", "r²SCAN+rVV10 relaxations from both sides of the highest top, in VASP, 5 runs (152 atoms): 1,195 to 2,654 s each on 16 vCPUs (AMD EPYC, Intel Xeon).", "single points in r²SCAN+rVV10, in VASP, 10 runs (150 atoms): 146 to 385 s each on 16 vCPUs (AMD EPYC, Intel Xeon).", "r²SCAN+rVV10 vibrations of the gas in the held film, in VASP, 10 runs (152 atoms): 470 to 847 s each on 16 vCPUs (AMD EPYC, Intel Xeon)."]}